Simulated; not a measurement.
{"formula": "Sr2Ir4Ge3Sb", "space_group": "P-4m2", "property": "optical response and colour of a metal", "method": {"name": "r²SCAN", "program": "dft", "known_error": "In our tests on 21 metals, its reflectance near 633 nm missed the measured one by 4 percentage points in the median, but by 19 to 28 in copper, TiN and AuAl₂, and in an earlier test by 38 in VN."}, "notes": ["The spectrum is that of independent particles, without local fields or spin–orbit coupling. The free electrons' damping isn't calculated, but taken as 0.1 eV. The transitions between bands are smeared by 0.1 eV, and their lifetimes, which would smooth peaks and dips, are left out.", "A reflectance is a flat surface's at normal incidence, and the colour is that of its mirror reflection in daylight. They and ε are means over polarisations. The film is free-standing and has that mean ε, and the sunlight is AM1.5G. The sphere is far smaller than the wavelength, and a value for a range is a mean over photon energy.", "The lowest plasmon is taken as the first energy at which ε₁ rises through zero with an ε₂ under 2, or under 5 if that zero is sharp. The strongest peak of energy loss can lie far higher. Over 8 eV ε₁ often grazes zero, so the plasmon can be many eV wide, and another zero could have counted. Its energy hasn't been tested against measurement."], "values": {"unscreened_plasma_energy_of_free_electrons_eV": 3.56, "least_unscreened_plasma_energy_over_polarisations_eV": 2.02, "polarisation_of_plasmon_and_onset": "across c", "lowest_plasmon_eV": 14.96, "interband_onset_eV": null, "reflectance_percent": {"450 nm": 45, "550 nm": 52, "633 nm": 59, "650 nm": 60}, "permittivity_at_633_nm": {"ε1": -6.0, "ε2": 16}, "interband_ε2": {"0.5 eV": 46, "0.75 eV": 41, "1 eV": 32, "1.25 eV": 24, "1.5 eV": 34, "2 eV": 16, "3 eV": 8.8, "5 eV": 6.1}, "plasmonic_quality_−ε1/ε2_at_633_nm": 0.37, "colour_CIELAB": {"L*": 78, "a*": 4, "b*": 8, "C*": 9}, "sunlight_absorbed_by_an_opaque_piece_percent": 43, "daylight_through_a_10_nm_film_percent": 33, "width_of_hyperbolic_range_eV": 0.0, "absorption_of_a_small_sphere_in_water_um2_per_um3": {"400 to 700 nm": 22, "700 to 1350 nm": 5.3}, "mean_interband_ε2_from_800_to_2500_nm": 34}, "structure": {"cell": {"a": 4.358, "c": 10.303}, "sites": [["Sr", "2g", 0, 0.5, 0.2445], ["Ir", "1a", 0, 0, 0], ["Ir", "1b", 0.5, 0.5, 0], ["Ir", "2g", 0, 0.5, 0.6331], ["Ge", "1c", 0.5, 0.5, 0.5], ["Ge", "2g", 0, 0.5, 0.8765], ["Sb", "1d", 0, 0, 0.5]], "relaxed_in": "r²SCAN", "starting_structure": "a calculated one from the Alexandria database"}, "ground_state": {"method": "r²SCAN", "program": "dft", "energy_above_hull_meV_per_atom": 72, "magnetic_order": "none"}, "notes_on_the_results": {"notes": ["The free electrons' plasma energy is 3.56 eV (4.1 across c and 2.0 along c). The plasmon is given for light polarised across c, where the crystal conducts best. That polarisation's ε₁ first rises through zero at 1.29 eV, but with an ε₂ of 18 that is too damped to count as a plasmon. The lowest zero that is sharp, or has little loss, is the plasmon at 14.96 eV.", "Up to 8 eV, the mean ε₂ of the transitions between bands has local peaks of 35 at 1.5 eV and 8.8 at 6.4 eV. For light polarised across c, the ε₂ of the transitions between bands is already over 1 at 0.3 eV, the lowest energy that is looked at, so no onset is given. A clear window, in which it stays under 1 just above the plasmon, is looked for only where the plasmon lies under 5 eV.", "At 633 nm, by axis, ε is −2.0 + 17i across c and −14 + 15i along c. Depending on the polarisation, it reflects 54% across c and 71% along c, a contrast of 18 points by the unrounded values.", "The absorption of a small sphere of it in water has no strong, clear peak between 0.5 and 5 eV. The sphere's plasmon needs ε₁ near −3.5 and a small ε₂.", "From 0.3 eV, the lowest energy that is looked at, to 1.29 eV, ε₁ is negative for one polarisation and positive for another, and that is the widest of several such stretches. But to count as hyperbolic it has to be larger in size than ε₂ in both, and no such range is 0.05 eV wide. Within that stretch it comes nearest at 0.45 eV, where ε is −58 + 65i across c and 40 + 45i along c."]}, "run_times": {"this_property": ["r²SCAN single point with independent-particle optics (10 atoms, 294 k-points, 147-point k-mesh for the optics, 163 bands, k·p interpolation between the k-points): 80 s on 4 vCPUs (AMD EPYC)."]}}